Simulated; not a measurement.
{"formula": "CsKWS4", "space_group": "P2_1/m", "property": "band gap", "method": {"name": "HSE06, without phonons or spin–orbit coupling, but for the values that name the coupling", "program": "dft", "known_error": "In our tests on 150 semiconductors to which it gave 1 to 4 eV, HSE06 missed the measured gap by 0.3 eV on average, and was up to about 1 eV too narrow in ionic ones."}, "notes": ["The change that spin–orbit coupling makes to the gap is from HSE06 made self-consistent with it.", "Coordinates of k are in the reciprocal axes of the conventional cell."], "structure": {"cell": {"a": 6.488, "b": 6.996, "c": 9.776, "beta": 107.14}, "sites": [["Cs", "2e", 0.2289, 0.25, 0.1079], ["K", "2e", 0.8065, 0.25, 0.5075], ["W", "2e", 0.3827, 0.25, 0.7179], ["S", "2e", 0.3022, 0.25, 0.482], ["S", "2e", 0.733, 0.25, 0.8159], ["S", "4f", 0.2426, -0.0032, 0.7867]], "relaxed_in": "r²SCAN+rVV10", "starting_structure": "a calculated one from the Alexandria database"}, "values": {"band_gap_eV": 2.89, "gap_type": "indirect, but nearly direct", "valence_top_at": "zone-boundary point k = (0.5, 0, −0.5)", "conduction_bottom_at": "zone-boundary point k = (0.5, 0, 0)", "least_direct_gap_eV": 2.9, "least_direct_gap_at": "zone-boundary point k = (0.5, 0, 0)", "band_gap_with_spin_orbit_eV": 2.88, "least_direct_gap_with_spin_orbit_eV": 2.89}, "ground_state": {"method": "r²SCAN+rVV10", "program": "dft", "energy_above_hull_meV_per_atom": 0, "band_gap_eV": 2.31, "band_gap_with_spin_orbit_eV": 2.29, "magnetic_order": "none"}, "run_times": {"this_property": ["HSE06 single point with band energies, 2 runs (14 atoms): 16 s (12 k-points, bands at 3 k-points) and 21 s (24 k-points, bands at 5 k-points) on 16 vCPUs (Intel Xeon).", "HSE06+SOC single point with band energies (14 atoms, 12 k-points, bands at 3 k-points): 78 s on 16 vCPUs (Intel Xeon).", "Together these used 31 vCPU-minutes."]}}